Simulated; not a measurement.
{"formula": "Y3Pt3In2Sn", "space_group": "Amm2", "property": "orbital make-up of the electronic states", "method": {"name": "r²SCAN, with Löwdin's projections of the states", "program": "our DFT code", "known_error": "In our tests on 61 crystals, our DFT code and VASP agreed within 0.05 eV on a centre and 1 point on a share nine times in ten, but another choice of orbitals often changes a share by 10 to 60% of itself, and typically moves a centre by 0.1 eV, or by 0.3 for an early metal's d and 0.7 for a metal's p."}, "notes": ["Our DFT code projects the states on free atoms' orbitals, made orthogonal by Löwdin's method, and our own script averages over energy, so counts and shares are approximate.", "A shell's centre is the mean energy of the middle 80% of its filled states, over all its element's atoms, and its marks are the means around their 10% and 90% points. Its count includes its share of the bonds, so a formally empty shell has one too.", "Energies are from the Fermi level, and states are counted down to −12 eV, or −17 for Y 4d, In 5s, In 5p, Sn 5s and Sn 5p. A shell may have gaps between its marks, so its centre is a mean and needn't be a level. Weight in a distant band can pull a mark far out, and the centre too.", "Densities of states are of both spins, and are converged to about 5%, except beside narrow peaks and in dips. Those at the Fermi level are averaged over about 0.1 eV, so beside a steep edge they take in its tail.", "The rest of the states lies in shells that aren't named, such as most elements' outer s, or in no orbital, as between the atoms. Most metals' empty p shells aren't projected on, so their neighbours' counts and shares take in part of that weight.", "The d shell of Y is wide enough to take in part of the neighbours' states, so its weight in the filled states and at the Fermi level can be too high.", "These states are calculated without spin–orbit coupling, which would split In 5p, Pt 5d and Sn 5p."], "values": {"filled_shells": {"Y 4d": {"electrons_per_atom": 2.0, "centre_eV": -2.59, "lower_mark_eV": -5.9, "upper_mark_eV": -0.3}, "Pt 5d": {"electrons_per_atom": 9.0, "centre_eV": -3.45, "lower_mark_eV": -4.5, "upper_mark_eV": -2.3}, "In 5s": {"electrons_per_atom": 1.1, "centre_eV": -6.0, "lower_mark_eV": -7.9, "upper_mark_eV": -1.9}, "In 5p": {"electrons_per_atom": 2.3, "centre_eV": -2.7, "lower_mark_eV": -6.0, "upper_mark_eV": -0.3}, "Sn 5s": {"electrons_per_atom": 1.3, "centre_eV": -7.95, "lower_mark_eV": -9.5, "upper_mark_eV": -2.7}, "Sn 5p": {"electrons_per_atom": 2.9, "centre_eV": -3.12, "lower_mark_eV": -5.8, "upper_mark_eV": -0.5}}, "states_at_the_fermi_level_per_eV_per_atom": 0.47, "mean_states_per_eV_per_atom_in_ranges_from_the_fermi_level": {"−1.5 to 0 eV": 0.51, "−0.3 to 0 eV": 0.66, "0 to 0.3 eV": 0.42, "0 to 1.5 eV": 0.34}, "shares_at_the_fermi_level_percent": {"Y 4d": 43, "In 5p": 23, "Pt 5d": 11, "Sn 5p": 8, "In 5s": 1, "the rest": 13}, "states_at_the_fermi_level_per_eV_per_atom_of_its_element": {"Y 4d": 0.62, "Pt 5d": 0.16, "In 5s": 0.02, "In 5p": 0.5, "Sn 5s": 0.017, "Sn 5p": 0.33}}, "structure": {"cell": {"a": 3.881, "b": 13.169, "c": 7.621}, "sites": [["Y", "2a", 0, 0, 0], ["Y", "4d", 0, 0.2043, 0.3936], ["Pt", "2a", 0, 0, 0.5909], ["Pt", "4e", 0.5, 0.166, 0.0969], ["In", "4e", 0.5, 0.1298, 0.7267], ["Sn", "2b", 0.5, 0, 0.3359]], "relaxed_in": "r²SCAN", "starting_structure": "a calculated one from the Open Quantum Materials Database"}, "ground_state": {"method": "r²SCAN", "program": "our DFT code", "energy_above_hull_meV_per_atom": 0, "magnetic_order": "none"}, "notes_on_the_results": {"notes": ["Within 1.5 eV of the Fermi level the density of states, per eV and atom and averaged over about 0.1 eV, is highest (0.73) at −0.25 eV. It stays above half of that from −1.13 to +0.33 eV. Within 1.5 eV of the Fermi level it is lowest (0.21) at +1.00 eV."]}, "run_times": {"this_property": ["Our DFT code, r²SCAN single point with density of states (9 atoms, 324 k-points, 1,700-point k-mesh for the density of states): 48 s on 16 vCPUs (AMD EPYC)."]}}